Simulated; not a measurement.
{"formula": "BaSrIr2N2", "space_group": "P-4m2", "property": "Mössbauer parameters", "of": {"nucleus": "193Ir"}, "method": {"name": "r²SCAN", "program": "dft", "known_error": "These runs use's own PAW data, which differ from the ground state's."}, "notes": ["Spin–orbit coupling is left out, which can move the gradients at and beside Ir. In our tests it moved some heavy elements' by next to nothing, and Bi's in Bi₂Se₃ by over half."], "values": {"sites": {"Ir": {"isomer_shift_mm_per_s": 1.89, "quadrupole_splitting_mm_per_s": -8.55, "Vzz_1e21_V_per_m2": -55.4, "asymmetry": 0.08, "Vzz_axis": "at right angles to c (towards a neighbouring N)"}}}, "structure": {"cell": {"a": 3.765, "c": 8.302}, "sites": [["Ba", "1a", 0, 0, 0], ["Sr", "1d", 0, 0, 0.5], ["Ir", "2f", 0.5, 0.5, 0.2654], ["N", "2g", 0, 0.5, 0.2654]], "relaxed_in": "r²SCAN", "starting_structure": "a calculated one from the Open Quantum Materials Database"}, "ground_state": {"method": "r²SCAN", "program": "dft", "energy_above_hull_meV_per_atom": 20, "magnetic_order": "none"}, "notes_on_the_results": {"notes": ["The parameters are for atoms at rest. Velocities are for the γ ray of 73 keV. The splitting has the sign of eQVzz, for the ground level's tabulated quadrupole moment Q of +751 mb (Stone, IAEA, INDC(NDS)-0833, 2021).", "By Löwdin's projections in the DFT code, Ir's d orbitals hold 7.75 electrons, and dxy + dx²−y² − (dxz + dyz)/2 − dz² is +1.02, with z along the axis of Vzz. These counts move charge from anions to cations, so they compare only between sites with like neighbours, and to about 0.03 electron. A positive imbalance makes Vzz more positive, but uneven p orbitals, which aren't counted, often outweigh it.", "The isomer shift is against Ir metal, from the density at the nucleus by a straight line that is fitted to the measured shifts of 7 sites. So few sites make the known error itself unsure, and five of them are complex ions, which we calculated in salts of our own choice."]}, "run_times": {"this_property": ["r²SCAN single point with electric field gradients (6 atoms, 3,388 k-points): 47 s on 4 vCPUs (Intel Xeon).", "r²SCAN single point with electric field gradients on a coarser k-mesh as a check (6 atoms, 1,568 k-points): 44 s on 4 vCPUs (Intel Xeon).", "r²SCAN single point (6 atoms, 726 k-points): 13 s on 4 vCPUs (AMD EPYC).", "Together these used 6.9 vCPU-minutes."]}}